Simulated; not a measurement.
{"film": "amorphous In–Ga–Zn oxide (In:Ga:Zn = 5:1:3)", "defect": "one added H", "method": "Plane-wave PAW DFT in VASP 6.6.1, with the potentials In_d, Ga_d_GW, Zn, O and H, at 450 eV, in a periodic amorphous cell of about 72 metal atoms, made self-consistent at the one k-point (¼, ¼, ¼). Each run begins with a rough one in PBEsol, which in a charged cell gives a BRMIX warning, as it starts from neutral atoms. Every run is a single point at a structure that r²SCAN relaxed in our DFT code, in a cell that a learned potential had quenched. A defect's structure is a minimum from a search about one site. It needn't be the lowest there, nor its charge the stable one. The cell has one defect for about 100 O, and a uniform background cancels any charge. Its O are matched to the perfect film's by the least movement, which also names any vacant site, and a distance from the defect is from the nearest of that site and its H. The O K edge is the absorption of X-rays by one O's 1s electron, in the dipole approximation, as the mean of three polarisations. The cell is made self-consistent, without spin, with a whole 1s electron or half of one taken from that O and from the cell, in the meta-GGA r²SCAN or LAK. With that density held, the empty levels are found at four special k-points. A line's energy is its level, plus the cost in total energy of the whole hole in the same functional, plus one constant for each method, which puts crystalline ZnO's highest peak at 537.6 eV, the median of seven published spectra, which span 1.1 eV. Lines are Gaussians, 1 eV wide at half height, and there are no vibrations or excitations of a second electron. Everything is for 528 to 548 eV. The edge is where the cross-section first reaches 0.25 Mb, the mean energy is weighted by it, and a peak is a maximum that stands out by 3% of the highest. An initial-state shift is the depth of r²SCAN's 1s level with no hole, less the mean in the perfect cell. For that, the levels of the half of the atoms that lie furthest from the defect are aligned with the perfect cell's. The O is the hydroxyl's, or at a vacancy the one within 4 Å whose level the vacancy changes most, up or down. It's compared with the O at the same site of the perfect film. A film's spectrum would be the mean over all its O. The initial-state shifts aren't corrected for the charged defect's periodic images or background. In, Ga and Zn count as bonded to O within 2.65, 2.35 and 2.5 Å, and to H within 2.45, 2.2 and 2.25, and H to O within 1.3.", "film's_making": "The film is modelled by 6 cubic, periodic and stoichiometric cells of 168 atoms, with no surface and no hydrogen of their own. A learned potential cooled each from a melt, at 10 K/ps from 1,900 to 700 K, at no pressure. 2 more of this film's cells were dropped for beginning to crystallise. r²SCAN relaxed the cells to zero pressure, though a cube keeps a shear stress of about 1 GPa, and aged them: it put a vacancy (neutral, and +2) or a proton at each O, or a hydride beside each metal atom, relaxed, undid that and relaxed again, and kept any form that was over 0.04 eV lower with no O–O or metal–metal bond. A wider search can still find lower ones. A sputtered or ALD film isn't made so, and its structure may differ.", "known_errors": "At three sites in r²SCAN with a whole hole, a 3×3×3 mesh in place of the four k-points changed the cross-section by 1% on average, and moved the edge and peaks by at most 0.1 eV, though a faint peak can come or go. No larger cell was tried, and no second code has repeated a spectrum.", "lab_check": "Six measured peaks of crystalline β-Ga₂O₃, In₂O₃ and Mg(OH)₂ were compared with our nearest ones. On the scale that we had fixed beforehand, from the highest peaks of ZnO and MgO, r²SCAN's with a whole hole were 1.0 eV off on average, or 30% of the peaks' spacing, which misses our bar of 15%. That matched different peaks of MgO, so after seeing the spectra we set the scale here on ZnO alone. On it the miss is 0.5 eV (15%) with a whole hole in either functional, which is no fresh test. Half a hole does as well on the oxides, but gives no separate first peak in the hydroxide. The heights weren't checked, and we found no measured spectrum of a film like these or of a defect.", "series": "O K edges: added H atoms in amorphous In–Ga–Zn oxide (In:Ga:Zn = 5:1:3)", "cell": {"name": "cell 3, site 114", "atoms_with_no_defect": "In40 Ga8 Zn24 O96", "side_Å": 12.96, "film's_density_g/cm³": 6.31}, "charge": "+1", "hydrogen_is": "a hydroxyl", "atoms_within_4_Å_of_the_defect_or_described_below,_by_their_numbers_in_this_cell,_xyz_in_Å": "H 168: 0.00 0.00 0.00; O 114: -0.06 -0.34 -0.92; O 127: -0.47 1.48 1.06; In 30: -0.49 1.60 -1.86; In 18: 1.67 -1.58 -1.39; Zn 57: -1.41 -2.25 -0.90; In 3: -2.58 1.12 0.83; In 37: 1.34 2.51 0.88; O 82: 2.28 -1.82 0.65; O 156: 1.27 2.47 -1.27; O 79: -1.53 -2.47 1.14; O 87: 0.50 -0.30 3.12; O 109: -2.53 1.60 -1.22; Zn 66: -1.10 -1.44 2.71; Ga 40: -0.45 1.29 2.96; O 138: 2.90 1.20 1.20; O 81: 0.29 -3.25 -0.95; O 74: -2.20 0.22 2.69; In 4: 2.52 -0.62 2.37; O 124: -2.24 -1.50 -2.45; O 73: 2.62 0.09 -2.66; O 121: -3.80 -0.54 0.15", "O": "atom 114", "is": "a hydroxyl's O", "neighbours_(and_how_many_O_each_metal_has)": "In at 2.18 Å (6 O), In at 2.20 Å (5 O), Zn at 2.33 Å (5 O); H at 0.983 Å", "from_the_defect_Å": 0.98, "in_the_perfect_film": "Zn at 2.06 Å (5 O), In at 2.09 Å (5 O), In at 2.12 Å (6 O), In at 2.46 Å (5 O)", "moved_from_there_Å": 0.63, "initial-state_shift_in_r²SCAN_eV": 1.08, "of_which_the_change_from_the_perfect_film_eV": 1.15, "absorption_in_the_perfect_film": {"cross-section_in_Mb_at_every_0.5_eV_from_528_eV": {"r²SCAN, whole hole": "0.00 0.00 0.00 0.00 0.01 0.04 0.12 0.30 0.55 0.77 0.91 0.89 0.80 0.71 0.64 0.60 0.58 0.60 0.66 0.75 0.78 0.74 0.69 0.66 0.60 0.52 0.48 0.47 0.44 0.41 0.39 0.37 0.34 0.32 0.32 0.31 0.29 0.27 0.26 0.26 0.27", "r²SCAN, half a hole": "0.00 0.00 0.00 0.01 0.04 0.09 0.19 0.34 0.53 0.78 1.00 0.95 0.81 0.81 0.77 0.69 0.68 0.68 0.75 0.83 0.91 0.91 0.90 0.86 0.76 0.69 0.65 0.60 0.54 0.51 0.48 0.45 0.41 0.40 0.39 0.36 0.33 0.31 0.30 0.29 0.29", "LAK, whole hole": "0.00 0.00 0.00 0.00 0.01 0.05 0.13 0.31 0.57 0.77 0.90 0.90 0.81 0.67 0.59 0.57 0.57 0.59 0.66 0.73 0.73 0.68 0.65 0.63 0.58 0.50 0.47 0.46 0.44 0.41 0.40 0.37 0.33 0.31 0.31 0.31 0.29 0.27 0.26 0.26 0.27"}, "peaks_in_eV_(and_Mb)": {"r²SCAN, whole hole": "533.2 (0.92), 537.9 (0.78)", "r²SCAN, half a hole": "533.1 (1.02), 538.2 (0.91)", "LAK, whole hole": "533.2 (0.92), 537.7 (0.74)"}, "edge_eV": {"r²SCAN, whole hole": 531.4, "r²SCAN, half a hole": 531.21, "LAK, whole hole": 531.35}, "mean_energy_eV": {"r²SCAN, whole hole": 538.18, "r²SCAN, half a hole": 538.33, "LAK, whole hole": 538.16}}, "absorption_with_the_defect": {"cross-section_in_Mb_at_every_0.5_eV_from_528_eV": {"r²SCAN, whole hole": "0.00 0.00 0.00 0.00 0.00 0.00 0.00 0.00 0.01 0.05 0.16 0.36 0.58 0.74 0.90 1.02 1.00 1.00 1.04 1.00 0.88 0.84 0.86 0.91 0.95 0.88 0.74 0.65 0.57 0.50 0.46 0.41 0.35 0.33 0.34 0.33 0.29 0.26 0.24 0.22 0.23", "r²SCAN, half a hole": "0.00 0.00 0.00 0.00 0.00 0.00 0.00 0.01 0.04 0.10 0.20 0.34 0.50 0.67 0.77 0.73 0.72 0.83 0.90 0.91 0.91 0.93 0.95 1.00 1.13 1.14 1.11 1.03 0.91 0.81 0.70 0.56 0.48 0.47 0.46 0.41 0.35 0.31 0.27 0.26 0.26", "LAK, whole hole": "0.00 0.00 0.00 0.00 0.00 0.00 0.00 0.00 0.01 0.04 0.13 0.32 0.55 0.76 0.97 1.12 1.07 0.98 0.99 0.94 0.83 0.79 0.82 0.87 0.90 0.86 0.72 0.64 0.56 0.49 0.45 0.42 0.37 0.33 0.34 0.33 0.30 0.26 0.24 0.22 0.22"}, "peaks_in_eV_(and_Mb)": {"r²SCAN, whole hole": "535.6 (1.03), 537.0 (1.04), 540.0 (0.95)", "r²SCAN, half a hole": "535.0 (0.77), 540.3 (1.15)", "LAK, whole hole": "535.6 (1.13), 540.0 (0.90)"}, "edge_eV": {"r²SCAN, whole hole": 533.25, "r²SCAN, half a hole": 533.18, "LAK, whole hole": 533.34}, "mean_energy_eV": {"r²SCAN, whole hole": 539.12, "r²SCAN, half a hole": 539.75, "LAK, whole hole": 539.12}}, "change_from_the_perfect_film_eV": {"edge": {"r²SCAN, whole hole": 1.85, "r²SCAN, half a hole": 1.98, "LAK, whole hole": 1.99}, "mean energy": {"r²SCAN, whole hole": 0.94, "r²SCAN, half a hole": 1.42, "LAK, whole hole": 0.97}}, "run_times": ["r²SCAN ground state, with core levels and field gradients, in VASP, 2 runs (168 to 169 atoms): 543 to 640 s each on 16 vCPUs (Intel Xeon).", "r²SCAN single point with a core hole, and its absorption at that density, in VASP, 2 runs (168 to 169 atoms): 1,560 to 2,084 s each on 16 vCPUs (AMD EPYC, Intel Xeon).", "r²SCAN single point with half a core hole, and its absorption at that density, in VASP, 2 runs (168 to 169 atoms): 2,051 to 2,384 s each on 16 vCPUs (Intel Xeon).", "LAK single point with a core hole, and its absorption at that density, in VASP, 2 runs (168 to 169 atoms): 2,207 to 2,746 s each on 16 vCPUs (AMD EPYC, Intel Xeon).", "LAK ground state, with core levels and field gradients, in VASP, 2 runs (168 to 169 atoms): 601 to 1,061 s each on 16 vCPUs (AMD EPYC, Intel Xeon)."]}